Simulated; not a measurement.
{"formula": "Au3GaSn2", "space_group": "I4/mmm", "property": "plasma frequency and Fermi velocity", "method": {"name": "r²SCAN", "program": "The DFT code and BoltzTraP2 26.3.1", "known_error": "In our tests on 28 metals, its plasma frequencies missed the measured ones by 13% in the median and were mostly too high, most of all in the magnets Fe and FeSn, at 1.7 and 2.6 times the measured."}, "notes": ["BoltzTraP2 interpolated the bands from 2397 irreducible k-points. The sums over the Fermi surface are at 300 K, without spin–orbit coupling. The plasma frequency is Drude's, unscreened. All electrons are taken to have one mean free path λ, which isn't calculated. Correlations that make electrons heavier are left out."], "values": {"plasma_frequency_eV": 9.05, "rms_fermi_velocity_1e5_m_per_s": 13.2, "resistivity_times_mean_free_path_1e-16_ohm_m2": 8.32, "lowest_plasma_frequency_eV": 8.85, "highest_plasma_frequency_eV": 9.44, "resistivity_times_mean_free_path_along_best_axis_1e-16_ohm_m2": 7.8, "resistivity_times_mean_free_path_along_worst_axis_1e-16_ohm_m2": 8.6}, "structure": {"cell": {"a": 3.986, "c": 16.531}, "sites": [["Au", "2a", 0, 0, 0], ["Au", "4e", 0, 0, 0.3421], ["Ga", "2b", 0, 0, 0.5], ["Sn", "4e", 0, 0, 0.1689]], "relaxed_in": "r²SCAN", "starting_structure": "a calculated one from the Alexandria database"}, "ground_state": {"method": "r²SCAN", "program": "dft", "energy_above_hull_meV_per_atom": 85, "magnetic_order": "none"}, "notes_on_the_results": {"notes": ["The plasma frequency is 8.85 eV in the ab plane and 9.44 along c, with a root mean square of 9.05. On their own k-mesh, these sums have 0.39 states per eV and atom at the Fermi level.", "The resistivity times λ is 8.60 × 10⁻¹⁶ Ω m² in the ab plane and 7.80 along c, with a harmonic mean of 8.32."]}, "run_times": {"this_property": ["r²SCAN single point with band energies, 2 runs (6 atoms, 400 k-points): 15 s (bands at 60 k-points) and 21 s (bands at 157 k-points) on 4 vCPUs (Intel Xeon).", "r²SCAN single point with band energies, 8 runs (6 atoms, 400 k-points): from 9 s (bands at 320 k-points) to 52 s (bands at 1,199 k-points) on 16 vCPUs, summing to 2.2 min.", "BoltzTraP2, band interpolation and Boltzmann transport, 5 runs (6 atoms, 9 bands): from 19 s (157 irreducible k-points) to 57 s (2,397 irreducible k-points) on 4 vCPUs (Intel Xeon), summing to 2.3 min.", "Together these used 46 vCPU-minutes."]}}